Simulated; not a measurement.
{"guest": "Ag", "face": "NiAl(110)", "about": "Ag in place of Al, from the face inwards. That bears on whether it gathers at the face of a growing film of NiAl, or is buried in it. The face was cut from the crystal with a = 2.88 Å, with Al and Ni outermost.", "method": "Plane-wave PAW DFT in VASP 6.6.1, with its usual datasets at 450 eV. rev-vdW-DF2 made the structures, from the proposals of the learned potential PET-MAD. RPBE, BEEF-vdW and r²SCAN+rVV10 are single points on those, with all lengths scaled to each one's own lattice. The face is an ideal one, in a small cell with no other defect, and energies are electronic unless they say otherwise. The slab is Al36Ni36, 10.3 Å thick with its lowest 24 atoms held, in a cell of 0.70 nm² by 23.7 Å. Its k-mesh is 3×3 for structures and 4×4 shifted for energies, which are extrapolated from a Gaussian smearing of 0.2 eV, and have a dipole correction. The slab's runs have no spin, and each state was tested for a magnet from one start in rev-vdW-DF2. Against rev-vdW-DF2's, lengths are +1.3% in RPBE, +0.7% in BEEF-vdW, -0.7% in r²SCAN+rVV10. The guest is counted from solid Ag, and the atom that it replaces from solid Al, which needn't be in equilibrium with this compound.", "search": "One Al atom was replaced in each of 3 of its planes. At each site, PET-MAD relaxed 32 starts up to 1.5 Å off the site, and DFT the lowest one or two that stayed within 2.4 Å of it and left the other atoms on theirs. Any structure in which whole planes of the film had slid was set aside, even if lower, since these values are for the unfaulted film. The guest may be lower between the atoms, on top of the face, or where a neighbour has filled the site, none of which is sought here, and nor is any barrier.", "known_errors": ["Our check against measurements, mostly quoted ones, had only lone atoms in pure metals, with no halogen and only two on a lattice site. It added the interstitials' zero-point energies. For the deepest H's energy against the enthalpy of solution in the bulk, in 14 cases (H), rev-vdW-DF2 was off by a mean 0.11 eV (24% of their mean size), and by 21% in the changes between them, which met our mark. The first figure is 42% in RPBE, 52% in BEEF-vdW and 23% in r²SCAN+rVV10. For the face's state against the deepest, beside the enthalpy of segregation, in 15 cases (C, S, Si and H), rev-vdW-DF2 was off by a mean 0.29 eV (23% of their mean size), and by 56% in the changes between them, which missed our mark. The first figure is 25% in RPBE, 25% in BEEF-vdW and 30% in r²SCAN+rVV10. Those on a lattice site were off by 0.70 eV (50%) and 0.75 eV (79%), against measurements that we had marked beforehand as weak.", "In random samples, the differences between a case's states and tops moved by a mean 0.01 eV (1% of their mean size) and at most 0.10 eV, in 174 cases, with two more k-points each way in rev-vdW-DF2. Lone atoms' formation energies then moved by a mean 0.01 eV (1% of their mean size) and at most 0.14 eV, in 171 cases. The Bader charges' grid wasn't tested.", "Our DFT code, a second code with its own datasets, differed on the energies between states and tops by a mean 0.02 eV (1% of their mean size) and at most 0.14 eV, in 122 cases, and in r²SCAN+rVV10 by a mean 0.02 eV (1% of their mean size) and at most 0.15 eV, in 122 cases. It didn't repeat the formation energies.", "On lattice sites, a larger slab moved those differences in rev-vdW-DF2 by a mean 0.11 eV (13% of their mean size) and at most 0.53 eV, in 18 cases, and the formation energies by a mean 0.09 eV (5% of their mean size) and at most 0.59 eV, in 20 cases.", "Between the atoms, a larger slab moved those differences in rev-vdW-DF2 by a mean 0.08 eV (4% of their mean size) and at most 0.37 eV, in 9 cases, and the formation energies by a mean 0.05 eV (4% of their mean size) and at most 0.20 eV, in 9 cases.", "With three times the starts, on the same potential, 1 of 119 states and 1 of 15 tops were new or over 0.05 eV lower."], "sites": [{"site_under_the_outermost_atoms_Å": 0.0, "the_guest_lies": "in the site", "formation_energy_eV": {"rev-vdW-DF2": 1.29, "RPBE": 1.15, "BEEF-vdW": 1.21, "r²SCAN+rVV10": 1.5, "range": "0.35 eV, 27% of their mean size", "signs": "agree"}, "energy_over_that_at_4.2_Å_eV": {"rev-vdW-DF2": -0.35, "RPBE": -0.54, "BEEF-vdW": -0.59, "r²SCAN+rVV10": -0.41, "range": "0.24 eV, 51% of their mean size", "signs": "agree"}, "in_rev-vdW-DF2": {"move_off_the_site_Å": 0.17, "height_over_the_clean_face's_outermost_atoms_Å": 0.17, "nearest_neighbours_Å": {"Ni": [2.63, 2.63, 2.65, 2.65, 2.75, 2.75], "Al": [2.87, 2.87, 3.02, 3.02]}, "bader_charge_e": -0.24, "largest_move_of_a_film_atom_Å": 0.14, "it_and_its_neighbours_Å": "Ag 0.00 0.00 0.17; Ni 1.46 2.16 -0.20; Ni -1.46 -2.16 -0.20; Ni 2.51 -0.76 -0.20; Ni -2.51 0.76 -0.20; Ni -0.48 1.37 -2.16; Ni 0.48 -1.38 -2.16; Al -0.96 2.70 0.00; Al 0.96 -2.70 0.00; Al 1.91 0.67 -2.07; Al -1.91 -0.67 -2.07"}}, {"site_under_the_outermost_atoms_Å": 2.1, "the_guest_lies": "in the site", "formation_energy_eV": {"rev-vdW-DF2": 1.89, "RPBE": 1.91, "BEEF-vdW": 2.02, "r²SCAN+rVV10": 2.19, "range": "0.30 eV, 15% of their mean size", "signs": "agree"}, "energy_over_that_at_4.2_Å_eV": {"rev-vdW-DF2": 0.25, "RPBE": 0.22, "BEEF-vdW": 0.22, "r²SCAN+rVV10": 0.28, "range": "0.06 eV, 25% of their mean size", "signs": "agree"}, "in_rev-vdW-DF2": {"move_off_the_site_Å": 0.01, "height_over_the_clean_face's_outermost_atoms_Å": -2.14, "nearest_neighbours_Å": {"Ni": [2.57, 2.57, 2.6, 2.6, 2.6, 2.6, 2.61, 2.61], "Al": [2.82, 2.82, 2.86, 2.86, 2.9, 2.9]}, "bader_charge_e": -0.43, "largest_move_of_a_film_atom_Å": 0.16, "it_and_its_neighbours_Å": "Ag 0.00 0.00 -2.14; Ni 0.52 -1.47 -0.09; Ni -0.52 1.47 -0.09; Ni -1.48 -2.14 -2.12; Ni 1.48 2.13 -2.12; Ni -2.50 0.73 -2.12; Ni 2.50 -0.73 -2.12; Ni 0.51 -1.44 -4.25; Ni -0.51 1.44 -4.25; Al 1.89 0.66 -4.13; Al -1.89 -0.66 -4.13; Al 0.96 -2.69 -2.11; Al -0.95 2.70 -2.11; Al -1.88 -0.66 -0.04; Al 1.89 0.66 -0.04"}}, {"site_under_the_outermost_atoms_Å": 4.2, "the_guest_lies": "in the site", "formation_energy_eV": {"rev-vdW-DF2": 1.64, "RPBE": 1.68, "BEEF-vdW": 1.8, "r²SCAN+rVV10": 1.91, "range": "0.27 eV, 15% of their mean size", "signs": "agree"}, "in_rev-vdW-DF2": {"move_off_the_site_Å": 0.02, "height_over_the_clean_face's_outermost_atoms_Å": -4.15, "nearest_neighbours_Å": {"Ni": [2.61, 2.61, 2.61, 2.61, 2.62, 2.62, 2.62, 2.62], "Al": [2.84, 2.84, 2.84, 2.84, 2.85, 2.85]}, "bader_charge_e": -0.46, "largest_move_of_a_film_atom_Å": 0.15, "it_and_its_neighbours_Å": "Ag 0.00 0.00 -4.15; Ni 1.49 2.14 -4.14; Ni -1.49 -2.14 -4.14; Ni 2.51 -0.73 -4.14; Ni -2.51 0.73 -4.14; Ni 0.51 -1.43 -6.28; Ni -0.51 1.43 -6.28; Ni -0.51 1.45 -2.02; Ni 0.51 -1.45 -2.02; Al 1.88 0.66 -2.13; Al -1.88 -0.66 -2.13; Al 1.89 0.66 -6.16; Al -1.89 -0.66 -6.16; Al -0.95 2.69 -4.15; Al 0.95 -2.69 -4.15"}}], "run_times": ["rev-vdW-DF2 single points on a crystal at several volumes in VASP, 3 runs (1 to 2 atoms): 347 to 381 s each on 16 vCPUs (AMD EPYC).", "RPBE single points on a crystal at several volumes in VASP, 3 runs (1 to 2 atoms): 19 to 28 s each on 16 vCPUs (AMD EPYC).", "BEEF-vdW single points on a crystal at several volumes in VASP, 3 runs (1 to 2 atoms): 347 to 414 s each on 16 vCPUs (AMD EPYC).", "r²SCAN+rVV10 single points on a crystal at several volumes in VASP, 3 runs (1 to 2 atoms): 86 to 118 s each on 16 vCPUs (AMD EPYC).", "a search with the learned potential PET-MAD, 4 runs (72 atoms): 53 to 63 s each on 16 vCPUs (AMD EPYC).", "rev-vdW-DF2 relaxation of a slab in VASP, with the learned potential PET-MAD choosing the steps, 5 runs (72 atoms): 552 to 826 s each on 16 vCPUs (AMD EPYC, Intel Xeon).", "rev-vdW-DF2 single point on a slab in VASP, with Bader's charges by critic2, 4 runs (72 atoms): 453 to 582 s each on 16 vCPUs (AMD EPYC, Intel Xeon).", "RPBE, BEEF-vdW and r²SCAN+rVV10 single points on a slab in VASP, 4 runs (72 atoms): 2,386 to 3,354 s each on 16 vCPUs (AMD EPYC).", "rev-vdW-DF2 test for spin in VASP, 4 runs (72 atoms): 1,270 to 2,420 s each on 16 vCPUs (AMD EPYC)."]}